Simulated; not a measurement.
{"formula": "Cs2NaSmCl6", "space_group": "Fm-3m", "property": "Seebeck coefficient against doping and temperature", "of": {"carriers": "holes"}, "method": {"name": "Boltzmann equation at a constant relaxation time, on r²SCAN's bands with spin–orbit coupling and without rVV10", "program": "VASP 6.6.1 and BoltzTraP2 26.3.1", "known_error": "In our only tests with gaps over 1 eV in r²SCAN, on three oxides and TiCoSb, whose gaps reach 2.2 eV, it fell short of all 14 measured coefficients, typically by a third."}, "notes": ["The bands are VASP's, with its own PAW files, since our DFT code can't give spin–orbit coupling with the PAW files that we made to hold 4f in the core. So their gap without the coupling can differ from the ground state's.", "BoltzTraP2 interpolated the bands from 34 k-points that symmetry leaves distinct, and misses further points near the edges by about 1 meV.", "Each mass is that of one parabolic band with as many holes and the same conductivity or Seebeck coefficient.", "While one sign of carrier conducts, the coefficient depends on how the relaxation time changes with energy, and not on its length. The second set of values has scattering in proportion to the density of states, which in doped crystals missed measurements by more, nearly always falling short, and sometimes had the wrong sign.", "Doping only moves the Fermi level in the static crystal's bands, which is crude at 10²¹ per cm³. Phonon drag and polarons are left out, and whether the crystal can be so doped or so heated isn't calculated.", "The remaining notes are on the crystal's structure and ground state.", "Sm is calculated as trivalent, with its 4f electrons held in the core, so their moment and levels are left out. Its PAW file is pslibrary's, regenerated with an added f projector that was set by agreement with VASP.", "Sm's empty 4f level may really lie below the conduction band, and narrow the gap.", "The gap in r²SCAN+rVV10 is usually too narrow, unless a real 4f level lies inside it."], "caution": "Some of these results are doubtful; see the notes after them.", "structure": {"cell": {"a": 10.742}, "sites": [["Cs", "8c", 0.25, 0.25, 0.25], ["Na", "4a", 0, 0, 0], ["Sm", "4b", 0.5, 0.5, 0.5], ["Cl", "24e", 0.2511, 0, 0]], "relaxed_in": "r²SCAN+rVV10", "starting_structure": "a calculated one from the Materials Project"}, "values": {"net_doping_per_cm3": [1e+18, 1e+19, 1e+20, 1e+21], "seebeck_coefficient_microvolt_per_K": {"300 K": [742, 544, 347, 154], "600 K": [802, 603, 405, 207], "900 K": [836, 638, 440, 242]}, "seebeck_coefficient_with_scattering_by_density_of_states_microvolt_per_K": {"300 K": [689, 491, 300, 133], "600 K": [770, 571, 373, 178], "900 K": [805, 607, 408, 210]}, "conductivity_over_relaxation_time_1e18_per_ohm_m_s": {"300 K": [0.011, 0.11, 1.1, 11], "600 K": [0.0095, 0.095, 0.94, 9.0], "900 K": [0.0077, 0.077, 0.77, 7.3]}, "fermi_level_below_the_valence_band_top_eV": {"300 K": [-0.15, -0.09, -0.03, 0.04], "600 K": [-0.37, -0.25, -0.13, 0.0], "900 K": [-0.6, -0.42, -0.24, -0.05]}, "conductivity_mass_in_electron_masses": {"300 K": [2.6, 2.6, 2.6, 2.6], "600 K": [3.0, 3.0, 3.0, 3.1], "900 K": [3.7, 3.7, 3.7, 3.9]}, "seebeck_mass_in_electron_masses": {"300 K": [6.9, 6.9, 6.8, 6.4], "600 K": [5.4, 5.4, 5.4, 5.1], "900 K": [4.7, 4.7, 4.7, 4.6]}, "highest_power_factor_over_relaxation_time_1e10_W_per_m_K2_s": {"300 K": 26, "600 K": 39, "900 K": 43}, "doping_at_that_power_factor_per_cm3": {"300 K": 9e+20, "600 K": 1e+21, "900 K": 1e+21}, "seebeck_coefficient_at_that_power_factor_microvolt_per_K": {"300 K": 167, "600 K": 207, "900 K": 242}, "gap_of_these_bands_eV": 5.48}, "ground_state": {"method": "r²SCAN+rVV10", "program": "our DFT code", "energy_above_hull_meV_per_atom": 0, "magnetic_order_without_4f_moments": "none"}, "notes_on_the_results": {"notes": ["The bands have a gap of 5.48 eV, against a gap of 5.56 eV without spin–orbit coupling. The 4f electrons of Sm are held in the core. That leaves out their moments, which would scatter the carriers, and their levels, which may lie in the gap and trap them.", "Within 0.3 eV of their top, the valence bands have maxima at Γ (one valley, shared by 2 bands), at Γ (one valley, 0.06 eV lower) and at Γ (one valley, shared by 2 bands, 0.15 eV lower).", "The highest power factor is sought among the dopings of 10¹⁷ to 10²¹ per cm³ that give the coefficient the carriers' own sign, and leave the Fermi level within 0.5 eV of the gap. At 600 and 900 K it is still rising at one of those limits."]}, "run_times": {"this_property": ["VASP, r²SCAN single point, 2 runs (10 atoms): 65 s (16 k-points, light settings) and 2.2 min (4×4×4 k-mesh) on 4 vCPUs (AMD EPYC).", "VASP, r²SCAN single point with band energies (10 atoms, 3×3×3 k-mesh, bands at 22 k-points): 3.0 min on 16 vCPUs (AMD EPYC).", "VASP, r²SCAN+SOC single point with band energies, 2 runs (10 atoms, 3×3×3 k-mesh): 8.5 min (bands at 10 k-points) and 19 min (bands at 44 k-points) on 16 vCPUs.", "BoltzTraP2, band interpolation and Boltzmann transport (10 atoms, 16 bands, 34 irreducible k-points): 4 s on 4 vCPUs (AMD EPYC).", "BoltzTraP2, band interpolation and search for valleys (10 atoms, 16 bands, 34 irreducible k-points): 2 s on 4 vCPUs (AMD EPYC).", "Together these used 8.5 vCPU-hours."]}}